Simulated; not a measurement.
{"formula": "RuAsTe", "space_group": "P2_1/c", "property": "Seebeck coefficient against doping and temperature", "of": {"carriers": "electrons"}, "method": {"name": "Boltzmann equation at a constant relaxation time, on HSE06's bands with spin–orbit coupling, as our own script fitted them to its levels and r²SCAN's", "program": "The DFT code and BoltzTraP2 26.3.1"}, "notes": ["BoltzTraP2 interpolated the bands from 378 k-points that symmetry leaves distinct, and misses further points near the edges by about 4 meV.", "Each mass is that of one parabolic band with as many electrons and the same conductivity or Seebeck coefficient.", "The values without an axis are for grains of all orientations side by side. In so low a symmetry the axes are the conductivity's principal ones, which are found anew at each doping and temperature.", "While one sign of carrier conducts, the coefficient depends on how the relaxation time changes with energy, and not on its length. The second set of values has scattering in proportion to the density of states, which in doped crystals missed measurements by more, nearly always falling short, and sometimes had the wrong sign.", "Doping only moves the Fermi level in the static crystal's bands, which is crude at 10²¹ per cm³. Phonon drag and polarons are left out, and whether the crystal can be so doped or so heated isn't calculated."], "caution": "Some of these results are doubtful; see the notes after them.", "values": {"net_doping_per_cm3": [1e+18, 1e+19, 1e+20, 1e+21], "seebeck_coefficient_microvolt_per_K": {"300 K": [-537, -344, -187, -82], "600 K": [-686, -489, -299, -140], "900 K": [-757, -559, -363, -182]}, "seebeck_coefficient_with_scattering_by_density_of_states_microvolt_per_K": {"300 K": [-426, -234, -90, 7], "600 K": [-561, -364, -180, -40], "900 K": [-644, -446, -253, -89]}, "seebeck_coefficient_by_axis_microvolt_per_K": {"best conducting": {"300 K": [-520, -327, -194, -72], "600 K": [-684, -487, -295, -130], "900 K": [-748, -550, -354, -171]}, "second": {"300 K": [-549, -357, -169, -70], "600 K": [-662, -464, -276, -128], "900 K": [-737, -539, -345, -177]}, "third": {"300 K": [-552, -360, -214, -115], "600 K": [-736, -538, -348, -170], "900 K": [-797, -599, -402, -203]}}, "conductivity_over_relaxation_time_1e18_per_ohm_m_s": {"300 K": [0.035, 0.34, 3.4, 29], "600 K": [0.029, 0.29, 2.8, 23], "900 K": [0.022, 0.22, 2.1, 18]}, "conductivity_over_relaxation_time_by_axis_1e18_per_ohm_m_s": {"best conducting": {"300 K": [0.046, 0.45, 4.4, 39], "600 K": [0.037, 0.37, 3.7, 29], "900 K": [0.028, 0.28, 2.7, 23]}, "second": {"300 K": [0.043, 0.43, 4.1, 28], "600 K": [0.032, 0.32, 3.0, 22], "900 K": [0.022, 0.22, 2.1, 17]}, "third": {"300 K": [0.015, 0.15, 1.5, 21], "600 K": [0.017, 0.17, 1.8, 18], "900 K": [0.016, 0.16, 1.6, 15]}}, "undoped_seebeck_coefficient_microvolt_per_K": {"900 K": -8}, "undoped_seebeck_coefficient_with_scattering_by_density_of_states_microvolt_per_K": {"900 K": 154}, "undoped_seebeck_coefficient_by_axis_microvolt_per_K": {"best conducting": {"900 K": 3}, "second": {"900 K": -34}, "third": {"900 K": 6}}, "undoped_conductivity_over_relaxation_time_1e18_per_ohm_m_s": {"900 K": 0.00051}, "undoped_conductivity_over_relaxation_time_by_axis_1e18_per_ohm_m_s": {"best conducting": {"900 K": 0.00065}, "second": {"900 K": 0.00049}, "third": {"900 K": 0.00039}}, "undoped_carriers_of_each_sign_per_cm3": {"900 K": 1.2e+16}, "fermi_level_above_the_conduction_band_bottom_eV": {"300 K": [-0.09, -0.02, 0.05, 0.18], "600 K": [-0.25, -0.13, -0.01, 0.15], "900 K": [-0.46, -0.28, -0.1, 0.1]}, "conductivity_mass_in_electron_masses": {"300 K": [0.81, 0.82, 0.84, 0.96], "600 K": [0.98, 0.98, 1.0, 1.2], "900 K": [1.3, 1.3, 1.3, 1.5]}, "seebeck_mass_in_electron_masses": {"300 K": [1.4, 1.4, 1.8, 2.9], "600 K": [2.2, 2.2, 2.4, 2.8], "900 K": [2.6, 2.6, 2.6, 2.7]}, "highest_power_factor_over_relaxation_time_1e10_W_per_m_K2_s": {"300 K": 20, "600 K": 45, "900 K": 61}, "doping_at_that_power_factor_per_cm3": {"300 K": 9e+20, "600 K": 9e+20, "900 K": 1e+21}, "seebeck_coefficient_at_that_power_factor_microvolt_per_K": {"300 K": -84, "600 K": -147, "900 K": -182}, "with_a_coefficient_of_at_least_100_microvolt_per_K": {"highest_power_factor_over_relaxation_time_1e10_W_per_m_K2_s": {"300 K": 19}, "doping_at_that_power_factor_per_cm3": {"300 K": 6e+20}, "seebeck_coefficient_at_that_power_factor_microvolt_per_K": {"300 K": -100}}, "gap_of_these_bands_eV": 1.6}, "structure": {"cell": {"a": 6.396, "b": 6.327, "c": 6.439, "beta": 113.39}, "sites": [["Ru", "4e", 0.215, 0.009, 0.2056], ["As", "4e", 0.1462, 0.1436, 0.8309], ["Te", "4e", 0.344, 0.6247, 0.134]], "relaxed_in": "r²SCAN", "starting_structure": "a calculated one from the Materials Project"}, "ground_state": {"method": "r²SCAN", "program": "dft", "energy_above_hull_meV_per_atom": 0, "magnetic_order": "none"}, "notes_on_the_results": {"notes": ["The bands are r²SCAN's, corrected by a fit to HSE06's own levels at 51 k-points. Near the edges the fit misses a point that is left out of it by about 14 meV, on average.", "The bands have a gap of 1.60 eV, against a gap of 1.04 eV in r²SCAN with spin–orbit coupling.", "Within 0.3 eV of their bottom, the conduction bands have minima at the zone-boundary point k = (0.5, 0.5, −0.5) (one valley), at the zone-boundary point k = (0.5, 0.5, −0.5) (one valley, 0.06 eV higher), at Γ (one valley, 0.22 eV higher) and at a point near k = (0.17, 0.35, 0.22) (2 valleys, 0.29 eV higher). Here k is in the reciprocal axes of the conventional cell. Near the valence band's top the fit misses one of HSE06's own levels by 26 meV. Valleys with a barrier of under 15 meV between them count as one.", "The undoped values hang on the gap, and the coefficient above all on the assumption that electrons and holes have the same relaxation time. At 900 K the two sets disagree even in its sign, so the bands alone don't settle it. At 900 K they hold only for a perfect crystal, since a real one's defects can outnumber so few carriers. At 300 and 600 K the gap is too wide for the sums to give them.", "The highest power factor is sought among the dopings of 10¹⁷ to 10²¹ per cm³ that give the coefficient the carriers' own sign, and leave the Fermi level within 0.5 eV of the gap. At 900 K it is still rising at one of those limits. At 300 K its coefficient is under 100 μV/K in size, so the carriers' own conduction of heat would leave a poor thermoelectric.", "The remaining notes are on the crystal's structure and ground state.", "Without spin–orbit coupling, a narrow gap in r²SCAN of a compound of Sb, Te, Hg or Tl can be too wide as well as too narrow."], "on_the_method": {"known_error": "In our only tests with gaps over 1 eV in r²SCAN, on three oxides and TiCoSb, whose gaps reach 2.2 eV, it fell short of all 14 measured coefficients, typically by a third."}}, "run_times": {"this_property": ["r²SCAN+SOC single point with band energies, 9 runs (12 atoms, 40 k-points): from 19 s (bands at 9 k-points) to 41 s (bands at 69 k-points) on 16 vCPUs (AMD EPYC), summing to 5.0 min.", "Gaussian-process model of a hybrid's correction to the bands, 4 runs: 2 to 4 s each on 4 vCPUs (Intel Xeon), summing to 10 s.", "HSE06+SOC single point with band energies, 6 runs (12 atoms, 20 k-points, light settings): from 72 s to 94 s (both of those: bands at 6 k-points) on 32 vCPUs (AMD EPYC), summing to 8.6 min.", "BoltzTraP2, band interpolation and Boltzmann transport (12 atoms, 13 bands, 378 irreducible k-points): 8 s on 4 vCPUs (Intel Xeon).", "BoltzTraP2, band interpolation and search for valleys (12 atoms, 13 bands, 378 irreducible k-points): 5 s on 4 vCPUs (Intel Xeon).", "Together these used 6.0 vCPU-hours."]}}